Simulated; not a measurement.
{"formula": "CaSc2HfS6", "space_group": "R3", "property": "orbital make-up of the electronic states", "method": {"name": "r²SCAN, with Löwdin's projections of the states", "program": "our DFT code", "known_error": "In our tests on 61 crystals, our DFT code and VASP agreed within 0.05 eV on a centre and 1 point on a share nine times in ten, but another choice of orbitals often changes a share by 10 to 60% of itself, and typically moves a centre by 0.1 eV, or by 0.3 for an early metal's d and 0.7 for a metal's p."}, "notes": ["Our DFT code projects the states on free atoms' orbitals, made orthogonal by Löwdin's method, and our own script averages over energy, so counts and shares are approximate.", "A shell's centre is the mean energy of the middle 80% of its filled states, over all its element's atoms, and its marks are the means around their 10% and 90% points. Its count includes its share of the bonds, so a formally empty shell has one too.", "Energies are from the valence-band top, and states are counted down to −17 eV. A shell may have gaps between its marks, so its centre is a mean and needn't be a level. Weight in a distant band can pull a mark far out, and the centre too.", "The shares of the highest filled and the lowest empty state are means over any states that are degenerate with them. Those within 0.3 eV can differ, since a flatter band nearby can outweigh that state.", "The rest of the states lies in shells that aren't named, such as most elements' outer s, or in no orbital, as between the atoms. Most metals' empty p shells aren't projected on, so their neighbours' counts and shares take in part of that weight.", "The empty d shell of Ca is projected on for the shares, and not for the counts.", "The d shells of Ca and Sc are wide enough to take in part of the neighbours' states, so their weight in the filled states can be too high.", "These states are calculated without spin–orbit coupling, which would split Hf 5d.", "The remaining notes are on the crystal's structure and ground state.", "The gap in r²SCAN is typically 20 to 30% too narrow, by our tests."], "values": {"filled_shells": {"Sc 3d": {"electrons_per_atom": 1.6, "centre_eV": null, "lower_mark_eV": null, "upper_mark_eV": -0.9}, "Hf 5d": {"electrons_per_atom": 2.5, "centre_eV": null, "lower_mark_eV": null, "upper_mark_eV": -1.4}, "S 3p": {"electrons_per_atom": 4.9, "centre_eV": -2.01, "lower_mark_eV": -3.6, "upper_mark_eV": -0.6}}, "shares_within_0.3_eV_of_the_valence_band_top_percent": {"S 3p": 92, "Sc 3d": 4, "Ca 3d": 1, "Hf 5d": 1, "the rest": 2}, "shares_within_0.3_eV_of_the_conduction_band_bottom_percent": {"Sc 3d": 57, "Hf 5d": 25, "S 3p": 8, "Ca 3d": 4, "the rest": 6}, "shares_of_the_highest_filled_state_percent": {"S 3p": 95, "Sc 3d": 2, "Hf 5d": 1, "Ca 3d": 1, "the rest": 2}, "shares_of_the_lowest_empty_state_percent": {"Sc 3d": 57, "Hf 5d": 27, "S 3p": 7, "Ca 3d": 3, "the rest": 6}}, "structure": {"cell": {"a": 6.575, "c": 17.836}, "sites": [["Ca", "3a", 0, 0, 0], ["Sc", "3a", 0, 0, 0.1994], ["Sc", "3a", 0, 0, 0.7048], ["Hf", "3a", 0, 0, 0.5121], ["S", "9b", 0.0023, 0.3217, 0.1106], ["S", "9b", 0.0606, 0.7066, 0.2738]], "relaxed_in": "r²SCAN", "starting_structure": "a calculated one from the Alexandria database"}, "ground_state": {"method": "r²SCAN", "program": "our DFT code", "energy_above_hull_meV_per_atom": 53, "magnetic_order": "none"}, "notes_on_the_results": {"notes": ["Part of Sc 3d lies far down, among the s bands, which pull its lower mark down to −8.9 eV, and can pull its centre too, which comes out at −2.63 eV, so neither is given as a value.", "Part of Hf 5d lies far down, among the s bands, which pull its lower mark down to −11.5 eV, and can pull its centre too, which comes out at −3.60 eV, so neither is given as a value."]}, "run_times": {"this_property": ["Our DFT code, r²SCAN single point with density of states, 2 runs (10 atoms, 5×5×5 k-mesh, 10×10×10 k-mesh for the density of states): 28 to 37 s each on 16 vCPUs (AMD EPYC).", "Of these, the runs added for the analysis of the shells (methods run: r²SCAN) used 7.5 vCPU-minutes.", "Of these, the runs added for the analysis of the band edges (methods run: r²SCAN) used 9.9 vCPU-minutes.", "A calculation may also rest on runs that weren't added for it."]}}